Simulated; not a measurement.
{"formula": "ZnNiPt2O6", "space_group": "Cmmm", "property": "phonon spectrum", "method": {"name": "harmonic phonons by finite displacements in r²SCAN+U", "program": "The DFT code for the forces and phonopy 4.13 for the interpolation, with our own scripts for the force constants and sums", "known_error": "In our tests of r²SCAN on insulators without moments, the highest optical frequency at Γ, without any longitudinal shift, was typically 1.3% from the measured one (91 crystals) and the entropy at 298 K 1.2% (62), with nine in ten within about 6 and 4%, but one soft polar mode was 30% too low."}, "notes": ["The force constants are from frozen waves at 8 distinct wavevectors, on a superlattice that is at least 12 Å across.", "The LO–TO splitting is from Born charges and ε∞ found by perturbation theory with r²SCAN+U.", "The optical frequencies at Γ are without the shift of the longitudinal modes.", "The sums over the modes are given whether or not the crystal survives to each temperature, and leave out anharmonicity and thermal expansion.", "An instability between the calculated wavevectors could be missed, as could a weak one to a uniform strain.", "The Debye temperature is that of a Debye spectrum with the same mean frequency, and can lie far from the usual one, which rests on the sound waves.", "Wavevectors q are in the reciprocal axes of the conventional cell. After ≡ comes the shortest equivalent one.", "The values leave out spin–orbit coupling.", "The remaining notes are on the crystal's structure and ground state.", "In a compound of low-spin Fe, Co or Ni without moments, the gap in r²SCAN+U can be too wide as well as too narrow."], "caution": "Some of these results are doubtful; see the notes after them.", "structure": {"cell": {"a": 6.932, "b": 9.758, "c": 3.136}, "sites": [["Zn", "2a", 0, 0, 0], ["Ni", "2b", 0.5, 0, 0], ["Pt", "4f", 0.25, 0.25, 0.5], ["O", "4j", 0, 0.1448, 0.5], ["O", "8p", 0.1971, 0.3739, 0]], "relaxed_in": "r²SCAN+U (U = 2.4 eV on Ni)", "starting_structure": "a calculated one, made by putting other elements into a structure from the Materials Project or the Crystallography Open Database and relaxing it with the learned potential PET-OMat"}, "values": {"has_imaginary_modes": false, "highest_frequency_cm-1": 758, "optical_frequencies_at_gamma_cm-1": [85, 124, 151, 151, 175, 213, 228, 262, 276, 294, 326, 397, 417, 434, 511, 536, 553, 557, 568, 600, 629, 648, 654, 689, 702, 729, 745], "highest_longitudinal_frequency_at_gamma_cm-1": 755, "frequencies_at_zone_boundary_cm-1": {"q = (1, 0, 0) ≡ (0, 1, 0)": [39, 61, 102, 117, 128, 144, 171, 186, 187, 211, 219, 293, 342, 346, 391, 405, 458, 476, 496, 552, 573, 578, 600, 612, 625, 671, 694, 709, 739, 751], "q = (1/2, 1/2, 0)": [63, 82, 84, 111, 122, 139, 148, 171, 207, 214, 222, 292, 314, 351, 383, 405, 465, 476, 500, 552, 571, 572, 584, 619, 659, 676, 695, 709, 741, 741], "q = (1, 0, 1/2)": [68, 131, 147, 156, 166, 190, 231, 239, 244, 262, 274, 284, 315, 328, 416, 455, 478, 504, 513, 553, 571, 584, 594, 595, 625, 632, 665, 681, 712, 754], "q = (1/2, 1/2, 1/2)": [76, 146, 156, 158, 169, 184, 185, 226, 239, 254, 270, 278, 302, 391, 437, 457, 461, 476, 515, 516, 538, 573, 585, 607, 651, 656, 667, 671, 738, 739], "q = (0, 0, 1/2)": [79, 141, 146, 151, 192, 198, 209, 224, 231, 264, 264, 269, 298, 386, 437, 454, 454, 503, 523, 524, 528, 532, 593, 618, 638, 656, 662, 693, 702, 758]}, "dispersion_cm-1": {"(ζ, 0, 0)": {"ζ = 0": [0, 0, 0, 101, 124, 151, 151, 175, 213, 228, 262, 276, 294, 326, 397, 417, 434, 516, 536, 553, 557, 568, 600, 629, 654, 686, 689, 702, 729, 755], "ζ = 1/2*": [60, 67, 89, 102, 139, 141, 146, 167, 205, 216, 233, 279, 312, 351, 383, 431, 432, 488, 500, 547, 571, 571, 588, 620, 656, 685, 691, 706, 734, 750], "ζ = 1": [39, 61, 102, 117, 128, 144, 171, 186, 187, 211, 219, 293, 342, 346, 391, 405, 458, 476, 496, 552, 573, 578, 600, 612, 625, 671, 694, 709, 739, 751]}, "(0, ζ, 0)": {"ζ = 0": [0, 0, 0, 85, 124, 151, 165, 175, 213, 234, 262, 276, 294, 330, 397, 417, 434, 511, 536, 553, 568, 568, 600, 629, 648, 654, 689, 729, 731, 745], "ζ = 1/2*": [21, 54, 96, 109, 121, 137, 140, 178, 214, 223, 226, 316, 316, 345, 366, 407, 461, 492, 509, 556, 566, 594, 596, 611, 636, 663, 692, 715, 742, 745], "ζ = 1": [39, 61, 102, 117, 128, 144, 171, 186, 187, 211, 219, 293, 342, 346, 391, 405, 458, 476, 496, 552, 573, 578, 600, 612, 625, 671, 694, 709, 739, 751]}, "(0, 0, ζ)": {"ζ = 0": [0, 0, 0, 85, 124, 151, 157, 175, 223, 228, 262, 276, 294, 326, 397, 424, 434, 511, 536, 553, 557, 568, 600, 648, 654, 680, 689, 702, 729, 745], "ζ = 1/4*": [61, 69, 86, 156, 161, 178, 196, 199, 212, 225, 252, 303, 324, 330, 411, 429, 482, 482, 531, 534, 560, 561, 600, 645, 649, 652, 673, 697, 712, 743], "ζ = 1/2": [79, 141, 146, 151, 192, 198, 209, 224, 231, 264, 264, 269, 298, 386, 437, 454, 454, 503, 523, 524, 528, 532, 593, 618, 638, 656, 662, 693, 702, 758]}}, "density_of_states": {"bin_width_cm-1": 40, "percent_of_modes": [0, 4, 4, 9, 7, 9, 4, 6, 2, 3, 5, 6, 5, 5, 8, 5, 8, 5, 6]}, "mean_frequency_cm-1": 404, "mean_frequency_by_element_cm-1": {"Zn": 151, "Ni": 294, "Pt": 207, "O": 530}, "debye_temperature_of_the_mean_frequency_K": 775, "widest_gap_cm-1": 0, "zero_point_energy_meV_per_atom": 75.1, "vibrational_free_energy_meV_per_atom": {"50 K": 75, "100 K": 74, "200 K": 66, "298 K": 51, "600 K": -27, "1000 K": -185}, "vibrational_entropy_J_per_K_mol_atoms": {"50 K": 1.1, "100 K": 4.1, "200 K": 11.0, "298 K": 17.3, "600 K": 31.7, "1000 K": 43.7}, "isochoric_heat_capacity_J_per_K_mol_atoms": {"50 K": 2.4, "100 K": 6.7, "200 K": 13.5, "298 K": 17.9, "600 K": 22.7, "1000 K": 24.1}, "isochoric_specific_heat_at_298_K_J_per_g_K": 0.293, "mean_on_site_force_constant_N_per_m": {"Zn": 106, "Ni": 373, "Pt": 686, "O": 288}, "rms_displacement_along_one_axis_at_298_K_Å": null, "rms_displacement_along_one_axis_at_0_K_Å": null, "rms_displacement_by_axis_at_298_K_Å": null}, "ground_state": {"method": "r²SCAN+U", "program": "dft", "energy_above_hull_meV_per_atom": 51, "magnetic_order": "none"}, "notes_on_the_results": {"notes": ["No mode is imaginary at the wavevectors that were calculated. Between them the interpolation dips to 14i cm⁻¹ in a few modes, which is probably its own error. Calculated directly at q = (0, 0, 1/8), where it gave 10i, the lowest mode is 25 cm⁻¹.", "The zone's boundary is listed only where a wave doubles the cell. The softest mode there has 83% of its kinetic energy on Pt and 17% on O, and moves the atoms mostly along c.", "The spectrum has no gap wider than 6 cm⁻¹.", "The displacements are unsettled and may be far off, and the sums at 50 to 200 K are less sure than the rest, since they rest on the longest waves, which the interpolation makes too soft.", "The dispersion's lines are in the reciprocal axes of the conventional cell, and run from Γ up to the wave that doubles the primitive cell. A point with * is interpolated, which is least sure for the lowest branches, and can make a real mode imaginary. At ζ = 0 the longitudinal modes have their shift for that direction. Here the interpolation may well make the lowest modes too soft."]}, "run_times": {"this_property": ["r²SCAN+U single point, 15 runs (10 atoms, 256 k-points): 11 to 42 s each on 4 vCPUs (AMD EPYC), summing to 6.6 min.", "r²SCAN+U single point, 56 runs: from 12 s (20 atoms, 128 k-points) to 76 s (80 atoms, 32 k-points) on 16 vCPUs (AMD EPYC), summing to 26 min.", "r²SCAN+U DFPT permittivity and Born charges with their ground state (10 atoms, 144 k-points, further k-points of its own for the field's response): 25 s on 16 vCPUs (AMD EPYC).", "phonopy, phonon spectrum and thermal properties from given force constants (10 atoms): 2 s on 4 vCPUs (Intel Xeon).", "phonopy, phonon density of states from given force constants (10 atoms): 2 s on 4 vCPUs (AMD EPYC).", "phonopy, phonon dispersion from given force constants (10 atoms): 2 s on 4 vCPUs (AMD EPYC).", "Together these used 7.4 vCPU-hours."]}}